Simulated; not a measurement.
{"formula": "Sr2NbN3", "space_group": "C2/c", "property": "orbital make-up of the electronic states", "method": {"name": "r²SCAN, with Löwdin's projections of the states", "program": "our DFT code", "known_error": "In our tests on 61 crystals, our DFT code and VASP agreed within 0.05 eV on a centre and 1 point on a share nine times in ten, but another choice of orbitals often changes a share by 10 to 60% of itself, and typically moves a centre by 0.1 eV, or by 0.3 for an early metal's d and 0.7 for a metal's p."}, "notes": ["Our DFT code projects the states on free atoms' orbitals, made orthogonal by Löwdin's method, and our own script averages over energy, so counts and shares are approximate.", "A shell's centre is the mean energy of the middle 80% of its filled states, over all its element's atoms, and its marks are the means around their 10% and 90% points. Its count includes its share of the bonds, so a formally empty shell has one too.", "What a shell has below the lowest energy that is counted, as in the 2s bands of N, O and F, is left out, so its count can be short.", "Energies are from the valence-band top, and states are counted down to −12 eV. A shell may have gaps between its marks, so its centre is a mean and needn't be a level. Weight in a distant band can pull a mark far out, and the centre too.", "The shares of the highest filled and the lowest empty state are means over any states that are degenerate with them. Those within 0.3 eV can differ, since a flatter band nearby can outweigh that state.", "The rest of the states lies in shells that aren't named, such as most elements' outer s, or in no orbital, as between the atoms. Most metals' empty p shells aren't projected on, so their neighbours' counts and shares take in part of that weight.", "The empty d shell of Sr is projected on for the shares, and not for the counts.", "The d shell of Sr is wide enough to take in part of the neighbours' states, so its weight in the filled states can be too high.", "The remaining notes are on the crystal's structure and ground state.", "A crystal with this formula and space group has been made, but this one began from another, predicted structure, and needn't have the same arrangement of atoms.", "The gap in r²SCAN is typically 20 to 30% too narrow, by our tests."], "structure": {"cell": {"a": 10.952, "b": 7.151, "c": 6.055, "beta": 117.73}, "sites": [["Sr", "8f", 0.1673, 0.0908, 0.0791], ["Nb", "4e", 0, 0.4233, 0.25], ["N", "4e", 0, 0.1523, 0.25], ["N", "8f", 0.134, 0.4426, 0.0589]], "relaxed_in": "r²SCAN", "starting_structure": "a guess, made by putting other elements into another crystal's structure, and relaxing or resizing it with learned potentials"}, "values": {"filled_shells": {"Nb 4d": {"electrons_per_atom": 3.0, "centre_eV": -2.99, "lower_mark_eV": -3.7, "upper_mark_eV": -1.9}, "N 2p": {"electrons_per_atom": 4.4, "centre_eV": -1.99, "lower_mark_eV": -3.4, "upper_mark_eV": -0.7}}, "shares_within_0.3_eV_of_the_valence_band_top_percent": {"N 2p": 90, "Sr 4d": 4, "Nb 4d": 1, "the rest": 5}, "shares_within_0.3_eV_of_the_conduction_band_bottom_percent": {"Sr 4d": 44, "Nb 4d": 37, "N 2p": 11, "the rest": 9}, "shares_of_the_highest_filled_state_percent": {"N 2p": 95, "Nb 4d": 1, "Sr 4d": 1, "the rest": 3}, "shares_of_the_lowest_empty_state_percent": {"Sr 4d": 46, "Nb 4d": 36, "N 2p": 8, "the rest": 10}}, "ground_state": {"method": "r²SCAN", "program": "our DFT code", "energy_above_hull_meV_per_atom": 96, "magnetic_order": "none"}, "notes_on_the_results": {"notes": ["The remaining notes are on the crystal's structure and ground state.", "The crystal lies 96 meV per atom above another structure of this formula, one from the Materials Project in space group C2/c too but with its atoms arranged differently."]}, "run_times": {"this_property": ["Our DFT code, r²SCAN single point with density of states, 2 runs (12 atoms, 5×5×5 k-mesh, 1,100-point k-mesh for the density of states): 19 to 34 s each on 16 vCPUs.", "Of these, the runs added for the analysis of the shells (methods run: r²SCAN) used 5.1 vCPU-minutes.", "Of these, the runs added for the analysis of the band edges (methods run: r²SCAN) used 9.1 vCPU-minutes.", "A calculation may also rest on runs that weren't added for it."]}}